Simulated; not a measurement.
{"formula": "VAsTe", "space_group": "Immm", "property": "magnetocrystalline anisotropy and orbital moments", "method": {"name": "r²SCAN with spin–orbit coupling, in the projected form, by second variation, summed by tetrahedra", "program": "dft", "known_error": "On 20 ferromagnetic metals in our tests, given their measured structures and orders, it had the measured easy direction for 16 and the anisotropy constant within a factor of two for 10, but another order can reverse its sign. r²SCAN has no unique form for spins that can tilt. On 60 random magnets with small cells, in the DFT code but with smearing, older PAW data and coarser k-meshes, the spin–orbit part in its multicollinear form, which we trust less, differed from the projected form's by a median of 21%, and had the other sign for 6. In the projected form, second variation came within 10% of self-consistent runs for 56 of the 58 of those that had both."}, "notes": ["The anisotropy is for 0 K, and includes the dipolar energy. We haven't tested the orbital moments against measurements.", "The remaining notes are on the crystal's structure and ground state.", "r²SCAN can give a metal moments that are too large, or that the real one lacks, and can choose the wrong order."], "caution": "The crystal's structure or ground state is in some doubt; see the notes after the results.", "structure": {"cell": {"a": 3.514, "b": 5.503, "c": 12.402}, "sites": [["V", "4i", 0, 0, 0.3758], ["As", "4g", 0, 0.2752, 0], ["Te", "4j", 0.5, 0, 0.2046]], "relaxed_in": "r²SCAN", "starting_structure": "a calculated one from the Alexandria database"}, "values": {"anisotropy_constant_MJ_per_m3": 0.74, "anisotropy_energy_meV_per_magnetic_atom": 0.28, "easy_axis": "a", "hard_axis": "[0 1 −0.07]", "direction_is_clear_of_the_k_point_error": true, "orbital_moments_μB": {"spins along a": {"V": 0.001, "As": -0.002, "Te": 0.003}, "spins along [0 0.36 1]": {"V": -0.021, "As": 0.002, "Te": 0.007}}}, "ground_state": {"method": "r²SCAN", "program": "dft", "energy_above_hull_meV_per_atom": 144, "magnetic_order": "antiferromagnetic"}, "notes_on_the_results": {"notes": ["In the calculated order, spins are parallel out to 3.51 Å, and opposed in half of the V–V pairs at 4.52 Å and in none at 4.67 Å. The real crystal's pattern can be another.", "Spin–orbit coupling is added to the collinear state by second variation. In r²SCAN the spin moments within atomic spheres are V ±1.30, As ±0.11, Te ±0.06 μB.", "The easiest direction is a. Spins along [0 0.36 1] cost 0.277 meV per magnetic atom more, and along [0 1 −0.07], the hardest, 0.932. The barrier between the first two is K = 0.74 MJ/m³, to within about 0.04 from the k-points and how they are summed. The order has less symmetry than the crystal, and this is for the domain whose spins are reversed by the shortest step along [1 1 −1] and kept by that along [111].", "In meV per magnetic atom, the energy along [0 0.36 1] less that along a is made of +0.298 from spin–orbit coupling in second variation with smearing, −0.021 from removing the smearing and +0.001 from the dipolar fields between the atoms (without a sample's shape). Half the change in each element's spin–orbit energy is V −0.078, As +0.070, Te +0.324. That splits what two elements cause together equally between them, and would add up to the first part if second order were exact.", "Orbital moments are means over a site's atoms, projected on orthogonalised (Löwdin) atomic orbitals, in second variation, and positive where parallel to the atom's spin.", "The dipolar part is summed over the spin density of the run without spin–orbit coupling. It leaves out each atom's field on itself, taking an atom to be all the points that lie nearest to it.", "In its projected form, r²SCAN sees the spin density only along the direction that is being tested, so a tilt of the spins away from that direction has no exchange field.", "The finest k-mesh has 4,860 points. The directions' energies are summed on it by tetrahedra, which have no smearing but converge more slowly with the k-mesh. The density, the spin and orbital moments and the elements' shares have a Gaussian smearing of 0.1 eV. The PAW data and the cutoff, of 429 eV, are the defaults of the DFT code.", "The remaining notes are on the crystal's structure and ground state.", "In its magnetic order, a distortion strains the crystal by up to 0.4% and shifts atoms by up to 0.04 Å, which is averaged out in the structure that is given."]}, "run_times": {"this_property": ["r²SCAN single point (12 atoms, 180 k-points, spin-polarised): 16 s on 8 vCPUs (Intel Xeon).", "NumPy and SciPy, dipolar sum over the spin density: 4 s on 8 vCPUs (Intel Xeon).", "r²SCAN single point with force-theorem magnetic anisotropy, continued from the converged state, 2 runs (12 atoms, 180 k-points, spin-polarised): 3.9 min (1,440-point k-mesh for the non-self-consistent bands) and 8.4 min (4,860-point k-mesh for the non-self-consistent bands) on 8 vCPUs (Intel Xeon).", "Together these used 1.7 vCPU-hours."]}}